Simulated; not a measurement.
{"formula": "ZrTe", "space_group": "P-6m2", "property": "lattice thermal conductivity", "of": {"temperature_K": 300}, "method": {"name": "the phonons' Boltzmann equation with three-phonon, four-phonon and isotope scattering but none by electrons, and wave-like tunnelling between branches, on forces from r²SCAN", "program": "The DFT code, phono3py 4.13 and FourPhonon 1.3, with our own scripts for the force constants", "known_error": "In our test on six metals, against the lattice's part in published calculations that have the electrons' scattering, three came within 15% and three were about 2 to 4 times too high, and four carbides and nitrides that we checked for their high values were 4 to 9 times too high."}, "notes": ["The conductivity is a mean over directions, for the perfect lattice as it is at 0 K, whether or not that survives to this temperature.", "The force constants were fitted to the forces in 86 randomly displaced supercells, without the long-range forces of Born charges, which need a gap.", "In r²SCAN the crystal has no gap, or one of under 0.1 eV. Heat that electrons carry, which is most of a good metal's, is left out, and so is their scattering of phonons. In our test, InAs, InSb and black phosphorus, whose calculated gaps are under 0.1 eV, came within 13% of their measured conductivities. Cu, TiC and θ-TaN came within 15% of the lattice's part in published calculations that have that scattering, but W was 4 times as high. Al was about 2 to 3.5 times as high as published even without it.", "The strongest bonds set the cubic forces' share, which says little of a loosely held atom.", "The carriers' medians are weighted by the heat that each mode carries, and that of the free path needn't be the product of the other two. These medians follow whichever modes still carry the heat, so more scattering can raise them.", "Branches are counted from the lowest at each wavevector.", "The phonons' mesh has 11,109 wavevectors, and a listed mode's share of the heat is that of all its equivalent wavevectors together. The modes nearest Γ also stand for the longer waves that the mesh misses, so their shares, and those of the lowest frequencies, depend on the mesh.", "The grains' walls are taken to scatter every phonon.", "The heat capacity and the diffusivity too are the vibrations' alone.", "The supercells' electrons are smeared by 0.2 eV, which weakens any anomaly that comes from the Fermi surface.", "Wavevectors q are in the reciprocal axes of the conventional cell.", "The values leave out spin–orbit coupling."], "caution": "The crystal's structure or ground state is in some doubt; see the notes after the results.", "structure": {"cell": {"a": 3.806, "c": 3.869}, "sites": [["Zr", "1a", 0, 0, 0], ["Te", "1d", "1/3", "2/3", 0.5]], "relaxed_in": "r²SCAN", "starting_structure": "a measured one from the Crystallography Open Database"}, "values": {"conductivity_W_per_m_K": 25, "conductivity_by_axis_W_per_m_K": {"a": 19, "b": 19, "c": 37}, "isotopically_pure_conductivity_W_per_m_K": 28, "conductivity_in_100_nm_grains_W_per_m_K": 14, "lattice_thermal_diffusivity_mm2_per_s": 15, "isochoric_heat_capacity_MJ_per_m3_K": 1.63, "heat_carriers": {"median_free_path_nm": 51, "median_speed_km_per_s": 2.5, "median_lifetime_ps": 18, "percent_of_heat_capacity_that_carries_half_the_heat": 5.7}, "frequency_below_which_heat_is_carried_cm-1": {"50%": 84, "90%": 139}, "percent_of_heat_by_frequency_cm-1": {"0 to 20": 11, "20 to 40": 11, "40 to 60": 12, "60 to 80": 13, "80 to 100": 15, "100 to 120": 16, "120 to 140": 13, "140 to 160": 6, "over 160": 4}, "percent_of_heat_by_branch": {"1": 35, "2": 23, "3": 38, "4": 2, "5": 1, "6": 1}, "modes_that_carry_the_most_heat": [{"branch": 3, "at": "q = (1/23, 0, 0)", "equivalent_wavevectors": 6, "frequency_cm-1": 19, "speed_km_per_s": 4.3, "lifetime_ps": 780, "percent_of_heat": 5.2}, {"branch": 1, "at": "q = (1/23, 0, 1/21)", "equivalent_wavevectors": 12, "frequency_cm-1": 15, "speed_km_per_s": 2.5, "lifetime_ps": 700, "percent_of_heat": 2.5}, {"branch": 1, "at": "q = (1/23, 0, 0)", "equivalent_wavevectors": 6, "frequency_cm-1": 10, "speed_km_per_s": 2.3, "lifetime_ps": 1200, "percent_of_heat": 2.2}, {"branch": 3, "at": "q = (0, 0, 1/21)", "equivalent_wavevectors": 2, "frequency_cm-1": 21, "speed_km_per_s": 5.2, "lifetime_ps": 390, "percent_of_heat": 1.2}, {"branch": 3, "at": "q = (1/23, 1/23, 0)", "equivalent_wavevectors": 6, "frequency_cm-1": 33, "speed_km_per_s": 4.3, "lifetime_ps": 260, "percent_of_heat": 1.2}, {"branch": 3, "at": "q = (2/23, 1/23, 0)", "equivalent_wavevectors": 12, "frequency_cm-1": 50, "speed_km_per_s": 4.2, "lifetime_ps": 130, "percent_of_heat": 1.0}, {"branch": 3, "at": "q = (2/23, 0, 0)", "equivalent_wavevectors": 6, "frequency_cm-1": 38, "speed_km_per_s": 4.3, "lifetime_ps": 210, "percent_of_heat": 1.0}, {"branch": 3, "at": "q = (1/23, 0, 1/21)", "equivalent_wavevectors": 12, "frequency_cm-1": 33, "speed_km_per_s": 5.5, "lifetime_ps": 33, "percent_of_heat": 0.6}], "heat_capacity_weighted_anharmonic_linewidth_percent_of_frequency": 0.33, "cubic_forces_at_classical_thermal_displacements_percent_of_harmonic": 14, "four_phonon_percent_of_heat_carrying_phonons_scattering": 5, "tunnelling_percent_of_conductivity": 0}, "ground_state": {"method": "r²SCAN", "program": "dft", "energy_above_hull_meV_per_atom": 0, "magnetic_order": "none"}, "notes_on_the_results": {"notes": ["The conductivity would be 6% higher without four-phonon scattering, and 5% lower in the relaxation-time approximation.", "Our own correction for the longest sound waves, which phono3py's mesh samples poorly, gives 6% of the conductivity.", "A separate calculation of its harmonic spectrum, by frozen waves, found no imaginary mode at its own wavevectors.", "The remaining notes are on the crystal's structure and ground state.", "The ground state's bands, in r²SCAN, touch or overlap only slightly, and that functional can close a real gap."]}, "run_times": {"this_property": ["Drawing of randomly displaced supercells: 1 s on 4 vCPUs (AMD EPYC).", "r²SCAN single point, 88 runs: from 9 s (18 atoms, 45 k-points) to 73 s (32 atoms, 40 k-points) on 16 vCPUs, summing to 35 min.", "r²SCAN single point, 2 runs (16 atoms, 42 k-points): 21 to 22 s each on 4 vCPUs (AMD EPYC).", "phono3py and FourPhonon, phonon Boltzmann transport with three-phonon scattering and randomly sampled four-phonon processes, after a fit of force constants to given forces (2 atoms, 11,109 three-phonon q-points): 5.0 min on 16 vCPUs (AMD EPYC).", "Together these used 11 vCPU-hours."]}}